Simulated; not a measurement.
{"material": "amorphous SiO₂/largely crystalline HfO₂ with an oxide layer of 75% B and 25% Ce", "family": "dipole layers between amorphous silica and largely crystalline hafnia", "design": {"dopant": "B", "codopant": "Ce", "share": 25}, "added_cations_1e14_per_cm2": {"B": 5.44, "Ce": 1.81}, "method": "Learned potentials made this structure. NEP89 quenched the two films, and PET-MAD relaxed them, and then, with every mass set to 25 u, melted the middle of the stack at 5000 K, held it at 3200 K for 4.5 ps, cooled it to 1400 K in 9 ps and then to 100 K, and relaxed it. r²SCAN at 500 eV (PAW, Γ point, dipole correction) then relaxed it for up to 12 steps, towards 0.12 eV/Å. Atoms tagged 0 stayed where the potentials put them, and those tagged 2 moved as one body. The undoped stacks' and crystalline oxides' values were calculated beforehand in the DFT code, with the same PAW files. A threshold shift is the vacuum step of a blank, which is the same stack with a layer of HfO₂, less this stack's.", "check_against_measurements": "This method missed its check: for six elements, differences between mean shifts were 0.32 V off, where 0.25 was allowed and predicting no change gives 0.44. That supports a large change's direction, and not its size. The other quantities are unchecked. No measured shift was compared for B. No measured shift was compared for Ce.", "limits": "There is no silicon channel, gate metal or fixed charge, and the layer was put at the interface by hand. The potentials have no explicit long-range electrostatics. PET-MAD's energies favour large dipoles more than r²SCAN's do, so it probably exaggerates differences between layers. The slab's free faces can set its gap. The melt's height is fixed by an assumed volume for each oxide, which the added thickness mostly repeats.", "note": "This is one small glass. Its step scatters from glass to glass by 0.6 to 1.2 V, depending on the layer, so only the mean of many is a prediction. A state's shares are as the DFT code divides it among the atoms, and another division would give other shares.", "zero_of_the_shifts": "The blank only adds HfO₂ to HfO₂, which should shift nothing, yet its vacuum step lies 0.26 ± 0.05 V from that of the stack with no layer, for an unknown cause. So the zero of these shifts is unsure by about that much, and those from the blank were mostly more negative than the measured ones.", "threshold_shift_of_all_cells_V": {"mean": -0.508, "standard_error": 0.073, "cells": 122, "mean_from_the_stack_with_no_layer": -0.241}, "r2SCAN": {"vacuum_step_hafnia_less_silica_eV": -0.768, "slab_gap_eV": 1.013, "highest_filled_state_shares": {"Si": 0.0, "O": 0.94, "Hf": 0.05, "B": 0.01, "Ce": 0.0}, "lowest_empty_state_shares": {"Si": 0.0, "O": 0.03, "Hf": 0.0, "B": 0.0, "Ce": 0.97}, "threshold_shift_V": -1.064, "largest_force_left_eV_per_angstrom": 0.078, "dopants": {"B": {"effective_coordination_number": 3.29, "oxygen_bond_angstrom": 1.404, "share_of_its_oxygens_on_Si": 0.44, "share_of_its_oxygens_on_Hf": 0.5}, "Ce": {"effective_coordination_number": 2.96, "oxygen_bond_angstrom": 2.072, "share_of_its_oxygens_on_Si": 0.43, "share_of_its_oxygens_on_Hf": 0.71}}, "Si_O_Si_bridges": 40, "oxygens_on_one_Si": 16, "O_O_bonds": 0}, "structure_from_the_learned_potentials": {"cell_angstrom": [10.5, 10.5, 29.0], "elements": "Si O O O O Si O Si O O O O O O O O Si O O O O Si Si O Si Si Si Si O O O O O O O O O Si O O O Si Si O O O Si O Si Si Si Si O O Si O O O O O O O Si Si O O Si Si O Si O O Hf O O O Hf O O Hf O Hf Hf Hf O O O Hf Hf Hf O O O O O O O O O O O Hf O Hf Hf O O O Hf Hf O Hf O Hf O O O O O Hf Hf O O O O O Hf O O O O Hf Hf O Hf O O O O O O O Hf Hf O O O O B O B Ce O B O O O O B O O B B O Ce", "tags": "111110011001101000000000011101110111111111001001100110110110101100000001212111111121211212121212122122221121111111212222212221112212211122221222111111111111111111111", "positions_angstrom": [[2.576, 9.768, 10.929], [7.342, 4.0, 15.97], [1.298, 1.538, 12.904], [2.309, 8.228, 10.641], [4.013, 10.344, 10.449], [8.188, 0.898, 6.844], [1.486, 5.811, 5.195], [4.66, 3.017, 11.88], [10.44, 7.065, 11.134], [5.612, 6.841, 7.191], [10.018, 4.666, 8.454], [8.306, 3.222, 10.053], [8.392, 5.593, 14.028], [2.063, 1.444, 7.815], [8.856, 9.067, 10.356], [3.98, 1.221, 5.866], [5.26, 0.381, 6.437], [0.76, 6.857, 7.51], [5.217, 0.581, 8.037], [10.128, 4.132, 5.948], [8.543, 2.496, 7.17], [6.962, 6.324, 7.99], [1.515, 7.2, 6.104], [6.756, 0.891, 6.032], [4.861, 9.972, 9.145], [1.528, 6.836, 10.912], [9.648, 2.405, 10.575], [1.617, 3.024, 12.203], [9.312, 0.175, 5.869], [5.639, 3.287, 10.59], [7.377, 4.835, 11.785], [2.366, 6.155, 12.082], [3.102, 7.544, 6.318], [9.952, 8.955, 12.818], [6.324, 0.038, 15.872], [2.637, 10.093, 12.516], [6.282, 9.459, 9.786], [8.224, 5.279, 15.627], [1.474, 0.092, 10.138], [10.261, 1.639, 9.255], [6.67, 5.379, 9.315], [7.885, 0.164, 16.4], [1.259, 4.335, 5.908], [4.125, 8.691, 8.452], [1.677, 5.793, 9.7], [7.865, 5.227, 7.124], [2.407, 1.551, 6.184], [7.955, 7.35, 12.125], [7.385, 6.021, 12.846], [0.943, 5.465, 8.331], [9.067, 4.085, 7.203], [7.762, 9.166, 9.166], [5.052, 1.668, 12.659], [0.387, 9.993, 7.734], [9.289, 8.116, 11.606], [9.79, 4.984, 16.029], [1.448, 0.438, 5.488], [9.255, 1.458, 11.827], [3.693, 5.793, 14.251], [7.754, 7.709, 8.422], [0.4, 3.32, 11.174], [8.077, 10.421, 8.189], [7.004, 4.168, 10.377], [2.211, 5.611, 13.594], [0.643, 8.482, 5.551], [5.111, 9.277, 6.112], [0.287, 9.986, 6.11], [4.492, 8.036, 6.996], [2.027, 2.975, 5.451], [0.948, 0.635, 8.735], [1.867, 4.512, 7.411], [1.108, 3.617, 16.719], [8.43, 9.796, 22.267], [8.383, 2.764, 20.077], [4.55, 9.789, 23.753], [8.783, 0.856, 15.239], [9.47, 1.096, 19.41], [4.661, 8.909, 14.597], [8.706, 9.867, 20.208], [2.274, 6.436, 18.451], [8.125, 5.09, 18.572], [5.144, 7.943, 19.671], [0.596, 1.035, 23.364], [4.787, 9.217, 16.564], [7.315, 1.047, 21.984], [3.229, 4.627, 18.157], [2.031, 1.206, 18.022], [5.847, 1.042, 23.377], [7.25, 3.345, 17.904], [3.187, 6.28, 22.273], [8.408, 9.093, 16.613], [1.741, 9.782, 23.791], [4.342, 0.152, 17.863], [4.55, 6.284, 23.755], [3.666, 6.3, 20.09], [1.742, 6.28, 23.792], [8.32, 7.526, 18.408], [6.995, 6.296, 23.805], [1.745, 2.781, 23.791], [0.943, 7.148, 17.026], [4.6, 4.54, 21.79], [0.598, 8.033, 23.368], [4.596, 1.037, 21.792], [0.597, 4.533, 23.367], [1.899, 3.053, 18.517], [7.603, 10.141, 13.132], [4.553, 2.792, 23.746], [3.729, 8.024, 18.093], [9.439, 0.306, 13.439], [2.206, 9.796, 18.428], [7.968, 6.824, 16.149], [4.865, 0.822, 19.673], [9.487, 3.285, 17.707], [9.707, 4.349, 19.69], [9.843, 1.047, 21.78], [3.409, 2.78, 20.056], [9.847, 8.041, 21.784], [4.6, 8.032, 21.795], [9.8, 9.796, 23.738], [5.846, 4.542, 23.379], [8.433, 6.296, 22.273], [5.898, 6.29, 13.472], [7.318, 8.044, 21.987], [6.996, 2.794, 23.799], [6.992, 9.794, 23.796], [0.13, 10.036, 18.658], [4.697, 4.388, 19.53], [5.955, 9.71, 19.924], [2.069, 1.032, 21.976], [9.801, 6.29, 23.746], [5.868, 2.511, 19.26], [8.431, 2.797, 22.268], [3.186, 9.783, 22.274], [5.772, 4.612, 17.954], [9.849, 8.306, 19.646], [6.254, 8.132, 17.405], [9.844, 4.544, 21.784], [2.073, 8.031, 21.983], [7.317, 4.549, 21.989], [2.069, 4.532, 21.978], [0.404, 2.56, 19.784], [9.803, 2.792, 23.74], [5.848, 8.04, 23.382], [3.185, 2.784, 22.269], [4.836, 4.256, 12.895], [1.139, 6.562, 14.3], [1.308, 7.965, 19.438], [3.066, 2.921, 11.46], [4.818, 5.444, 13.548], [1.698, 4.073, 13.429], [7.65, 7.906, 17.136], [5.623, 10.284, 13.47], [0.602, 9.886, 14.943], [2.207, 0.598, 13.338], [2.498, 9.444, 16.356], [2.648, 0.56, 14.63], [6.49, 6.484, 19.723], [8.914, 6.365, 20.233], [10.316, 3.926, 16.771], [8.023, 1.062, 17.792], [0.912, 5.109, 19.131], [1.883, 10.139, 15.356], [7.814, 6.348, 19.198], [3.257, 9.922, 20.152], [10.362, 7.668, 15.472]]}, "structure_after_r2SCAN": {"cell_angstrom": [10.5, 10.5, 29.0], "elements": "Si O O O O Si O Si O O O O O O O O Si O O O O Si Si O Si Si Si Si O O O O O O O O O Si O O O Si Si O O O Si O Si Si Si Si O O Si O O O O O O O Si Si O O Si Si O Si O O Hf O O O Hf O O Hf O Hf Hf Hf O O O Hf Hf Hf O O O O O O O O O O O Hf O Hf Hf O O O Hf Hf O Hf O Hf O O O O O Hf Hf O O O O O Hf O O O O Hf Hf O Hf O O O O O O O Hf Hf O O O O B O B Ce O B O O O O B O O B B O Ce", "tags": "111110011001101000000000011101110111111111001001100110110110101100000001212111111121211212121212122122221121111111212222212221112212211122221222111111111111111111111", "positions_angstrom": [[2.588, 9.792, 10.929], [7.217, 4.429, 16.131], [1.326, 1.621, 12.79], [2.351, 8.245, 10.644], [4.003, 10.387, 10.424], [8.188, 0.898, 6.844], [1.486, 5.811, 5.195], [4.592, 3.143, 11.856], [10.44, 7.174, 11.161], [5.612, 6.841, 7.191], [10.018, 4.666, 8.454], [8.289, 3.263, 10.072], [8.245, 5.894, 14.12], [2.063, 1.444, 7.815], [8.863, 9.134, 10.348], [3.98, 1.221, 5.866], [5.26, 0.381, 6.437], [0.76, 6.857, 7.51], [5.217, 0.581, 8.037], [10.128, 4.132, 5.948], [8.543, 2.496, 7.17], [6.962, 6.324, 7.99], [1.515, 7.2, 6.104], [6.756, 0.891, 6.032], [4.861, 9.972, 9.145], [1.511, 6.888, 10.911], [9.64, 2.445, 10.568], [1.587, 3.135, 12.159], [9.312, 0.175, 5.869], [5.628, 3.382, 10.613], [7.392, 4.896, 11.845], [2.316, 6.187, 12.088], [3.102, 7.544, 6.318], [9.877, 9.042, 12.874], [6.293, 0.454, 15.937], [2.61, 10.13, 12.511], [6.276, 9.446, 9.773], [8.09, 5.691, 15.737], [1.465, 0.082, 10.131], [10.271, 1.662, 9.259], [6.69, 5.42, 9.338], [7.874, 0.59, 16.439], [1.259, 4.335, 5.908], [4.125, 8.691, 8.452], [1.642, 5.83, 9.707], [7.865, 5.227, 7.124], [2.407, 1.551, 6.184], [7.906, 7.437, 12.052], [7.309, 6.157, 12.834], [0.943, 5.465, 8.331], [9.067, 4.085, 7.203], [7.76, 9.168, 9.164], [4.894, 1.77, 12.624], [0.387, 9.993, 7.734], [9.269, 8.209, 11.624], [9.673, 5.428, 16.131], [1.448, 0.438, 5.488], [9.257, 1.498, 11.821], [3.621, 5.89, 14.246], [7.754, 7.709, 8.422], [0.348, 3.414, 11.154], [8.077, 10.421, 8.189], [7.012, 4.232, 10.425], [2.133, 5.68, 13.608], [0.643, 8.482, 5.551], [5.111, 9.277, 6.112], [0.287, 9.986, 6.11], [4.492, 8.036, 6.996], [2.027, 2.975, 5.451], [0.948, 0.635, 8.735], [1.867, 4.512, 7.411], [1.021, 4.093, 16.808], [8.354, 10.304, 22.388], [8.305, 3.273, 20.168], [4.474, 10.297, 23.874], [8.769, 1.203, 15.227], [9.392, 1.587, 19.5], [4.629, 9.198, 14.799], [8.62, 10.376, 20.315], [2.252, 6.897, 18.534], [8.107, 5.596, 18.681], [5.107, 8.42, 19.832], [0.52, 1.543, 23.485], [4.761, 9.653, 16.739], [7.239, 1.555, 22.105], [3.185, 5.084, 18.25], [1.971, 1.693, 18.102], [5.771, 1.55, 23.498], [7.183, 3.846, 18.086], [3.112, 6.788, 22.394], [8.392, 9.52, 16.649], [1.665, 10.29, 23.912], [4.285, 0.636, 17.97], [4.474, 6.792, 23.876], [3.615, 6.778, 20.204], [1.666, 6.788, 23.912], [8.354, 8.0, 18.466], [6.919, 6.804, 23.926], [1.669, 3.289, 23.912], [1.09, 7.47, 16.929], [4.524, 5.048, 21.91], [0.522, 8.541, 23.489], [4.52, 1.545, 21.913], [0.521, 5.041, 23.488], [1.826, 3.526, 18.608], [7.584, 10.273, 13.262], [4.477, 3.3, 23.867], [3.716, 8.497, 18.228], [9.42, 0.441, 13.491], [2.144, 10.288, 18.525], [7.894, 7.256, 16.212], [4.767, 1.302, 19.794], [9.407, 3.748, 17.822], [9.667, 4.853, 19.821], [9.767, 1.555, 21.901], [3.312, 3.255, 20.178], [9.771, 8.549, 21.905], [4.524, 8.54, 21.916], [9.724, 10.304, 23.859], [5.77, 5.05, 23.5], [8.357, 6.804, 22.394], [5.788, 6.436, 13.364], [7.242, 8.552, 22.108], [6.92, 3.302, 23.92], [6.916, 10.302, 23.917], [0.087, 10.556, 18.824], [4.6, 4.85, 19.675], [5.866, 10.206, 20.056], [1.993, 1.54, 22.097], [9.725, 6.799, 23.867], [5.778, 2.982, 19.38], [8.355, 3.305, 22.389], [3.11, 10.291, 22.395], [5.744, 5.154, 18.176], [9.783, 8.819, 19.783], [6.263, 8.604, 17.523], [9.768, 5.052, 21.904], [1.997, 8.539, 22.104], [7.242, 5.057, 22.11], [1.993, 5.04, 22.099], [0.332, 3.056, 19.879], [9.727, 3.3, 23.861], [5.773, 8.548, 23.503], [3.11, 3.292, 22.39], [4.779, 4.355, 12.897], [1.038, 6.631, 14.284], [1.212, 8.422, 19.429], [3.017, 3.118, 11.38], [4.732, 5.562, 13.51], [1.64, 4.133, 13.435], [7.643, 8.37, 17.21], [5.608, 10.521, 13.636], [0.579, 10.089, 14.937], [2.214, 0.694, 13.271], [2.429, 9.887, 16.482], [2.638, 0.73, 14.566], [6.523, 7.056, 19.861], [8.899, 6.878, 20.349], [10.226, 4.377, 16.881], [7.998, 1.496, 17.823], [0.863, 5.593, 19.214], [1.848, 10.407, 15.374], [7.818, 6.861, 19.303], [3.158, 10.428, 20.266], [10.345, 7.855, 15.458]]}, "run_times": ["melt and quench of 2 cells with the learned potential PET-MAD, 64 runs (165 atoms): 2,127 to 4,550 s each on 4 vCPUs (AMD EPYC, Intel Xeon).", "r²SCAN relaxation, 126 runs (165 atoms): 375 to 9,217 s each on 16 vCPUs (AMD EPYC, Intel Xeon).", "HSE06 single point, 3 runs (165 atoms): 893 to 955 s each on 16 vCPUs (Intel Xeon).", "r²SCAN relaxation, with no result as it passed its time limit: 21,604 s on 16 vCPUs (Intel Xeon)."]}